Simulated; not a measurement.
{"material": "amorphous Si₈₇N₁₃ at 2.238 g/cm³", "family": "covalent amorphous films", "design": {"base": "Si", "second": "N", "second_percent": 13, "third": null, "third_percent": 0, "fourth": null, "fourth_percent": 0, "packing": 92}, "nominal_atomic_percent": {"N": 13.0, "Si": 87.0}, "method": "One cell of this glass, which learned potentials quenched from the melt and DFT then relaxed. One cell's values scatter about the glass's. Springs hindered gas molecules from forming while it was hot, and where there is Si they also hinder any O from bonding to C or H. The density is an input. So fast a quench leaves far more dangling bonds than a real film has, and the composition may really crystallise or unmix. VASP then calculated the cells in r²SCAN+rVV10 at one k-point, without spin. A cell counts as relaxed if no force is over 0.15 eV/Å. A learned potential proposes how the ions follow a strain or a field, and directions in which it slides are pinned. That can leave one cell's modulus a fifth too high. The moduli are Voigt's averages, an upper bound. Neighbours are counted within 0.4 Å of the sum of their covalent radii but not across four-membered rings, and their means are over the atoms other than hydrogen. The mean bond length averages each kind of bond's median, and leaves out bonds to hydrogen. The formation energy is from the elements' crystals and molecules, whose runs had their own cutoff and k-meshes, with no correction. The electrons' responses are plain r²SCAN's. The spectrum is of independent electrons on a finer mesh, with the empty bands raised by HSE06's shift. The index is at 633 nm, from ε∞ in a finite field, with that spectrum's dispersion. A defect's absorption can pull a cell's index below √ε∞.", "check_against_measurements": {"summary": "Against measurements on deposited films, at their measured densities, this method's mean error, and its root-mean-square error in a change, were: Young's modulus 15% high and 31% (9 cases, and 4 with no value); index 31% high and 76% (10 cases, and 7 with no value); dielectric constant κ 4% low and 23% (13 cases, and 1 with no value). Over amorphous materials of all sorts, they were 1% high and 2% for 50 bond lengths, and 1% high and 13% for 53 coordination numbers. The index did no better than predicting no change. No formation energy or thermal conductivity was compared.", "properties": {"Young's modulus": {"bar": "missed, with an error in a change of 31%, against a bar of 22% and 143% for predicting no change", "least_change_taken_as_resolved": "37%"}, "dielectric constant κ": {"bar": "missed, with an error in a change of 23%, against a bar of 15% and 40% for predicting no change", "least_change_taken_as_resolved": "27%"}, "mean bond length": {"bar": "missed, with an error in a change of 2.7% among films, against a bar of 2% and 22% for predicting no change", "least_change_taken_as_resolved": "4%"}, "mean coordination number": {"bar": "missed, with an error in a change of 13% (15% among films), against a bar of 10% and 69% for predicting no change", "least_change_taken_as_resolved": "17%"}}, "failed": {"refractive index": "an error in a change of 76%, against a bar of 3.5% and 18% for predicting no change"}}, "atoms_in_the_cell": {"N": 12, "Si": 85}, "density_g_per_cm3": 2.238, "youngs_modulus_gpa": 111.998, "mean_coordination": 3.794, "mean_bond_length_angstrom": 2.276, "formation_energy_ev_per_atom": 0.074, "pressure_gpa": -3.505, "bulk_modulus_gpa": 67.199, "shear_modulus_gpa": 45.817, "hse06_gap_between_levels_at_gamma_ev": 0.546, "failures": ["It gave no response to a field. Its gap in r²SCAN is under 0.25 eV, which is too narrow for a finite field."], "structure_from_the_learned_potential": {"cubic_cell_side_angstrom": 12.377, "positions_angstrom": {"N": [[2.838, 1.09, 4.876], [4.901, 10.263, 0.803], [4.051, 12.363, 2.476], [2.202, 10.378, 1.745], [4.084, 11.067, 6.942], [4.406, 12.277, 9.584], [3.14, 12.331, 12.128], [2.496, 2.543, 6.869], [0.226, 2.286, 5.176], [3.18, 9.89, 10.977], [10.09, 2.337, 3.937], [10.422, 1.116, 6.482]], "Si": [[6.209, 10.126, 2.007], [1.578, 9.113, 11.232], [1.49, 1.413, 5.975], [5.602, 7.24, 6.648], [3.566, 11.328, 1.149], [2.333, 3.949, 7.875], [0.006, 5.552, 5.028], [10.903, 11.804, 6.383], [7.174, 5.4, 6.6], [11.595, 5.159, 0.7], [5.967, 7.508, 8.922], [8.365, 2.532, 3.644], [9.039, 1.044, 7.554], [0.03, 7.999, 4.465], [11.653, 12.228, 2.077], [8.245, 2.365, 1.167], [4.548, 2.932, 11.2], [7.666, 0.377, 10.456], [10.223, 10.412, 2.444], [0.655, 3.474, 3.893], [6.332, 3.666, 8.054], [10.267, 6.861, 1.596], [0.928, 1.696, 10.43], [10.278, 8.303, 5.391], [9.055, 11.041, 7.788], [3.808, 6.093, 3.561], [7.007, 11.163, 8.892], [6.912, 0.71, 4.876], [4.668, 9.292, 11.738], [6.817, 8.141, 3.293], [2.362, 2.701, 1.859], [10.887, 2.449, 5.509], [8.712, 6.826, 12.105], [5.264, 11.706, 3.595], [0.638, 3.753, 9.47], [7.756, 10.896, 5.658], [11.027, 12.057, 12.186], [11.137, 4.89, 8.656], [1.652, 7.091, 10.054], [4.518, 6.949, 12.226], [6.665, 3.635, 12.116], [9.237, 5.521, 10.056], [8.271, 6.688, 8.284], [1.087, 11.953, 9.305], [4.06, 6.439, 9.968], [8.98, 6.996, 3.71], [11.134, 1.772, 11.255], [9.824, 10.486, 4.729], [0.847, 11.654, 6.855], [10.482, 3.112, 0.675], [6.464, 9.355, 10.225], [3.155, 3.853, 3.798], [1.651, 5.926, 6.66], [4.288, 4.229, 9.195], [1.249, 11.248, 2.966], [5.481, 1.072, 10.282], [9.296, 1.908, 9.71], [6.106, 5.935, 2.942], [3.098, 11.573, 10.514], [8.516, 9.056, 11.336], [0.085, 6.816, 8.248], [6.173, 9.09, 5.334], [1.513, 8.85, 1.183], [4.108, 10.377, 5.421], [8.328, 10.398, 0.991], [0.829, 5.251, 11.274], [1.617, 10.021, 5.069], [1.512, 4.817, 1.093], [10.508, 4.659, 6.335], [6.565, 5.876, 0.567], [8.664, 0.146, 0.182], [2.786, 6.785, 1.527], [10.093, 9.631, 9.513], [11.315, 2.203, 2.663], [11.753, 8.582, 2.222], [7.812, 3.675, 10.002], [3.463, 7.146, 5.674], [5.764, 1.685, 6.757], [10.309, 7.959, 7.782], [7.815, 4.917, 4.337], [2.722, 1.671, 12.101], [12.047, 10.536, 10.559], [5.019, 12.008, 7.919], [2.64, 0.712, 3.221], [3.764, 2.394, 5.637]]}}, "structure_relaxed_by_dft": {"cubic_cell_side_angstrom": 12.377, "positions_angstrom": {"N": [[2.807, 1.12, 4.854], [4.897, 10.241, 0.809], [4.047, 0.022, 2.442], [2.204, 10.394, 1.73], [4.066, 11.168, 6.94], [4.414, 12.327, 9.598], [3.187, 12.341, 12.097], [2.499, 2.53, 6.865], [0.213, 2.281, 5.18], [3.188, 9.891, 10.957], [10.111, 2.365, 3.931], [10.401, 1.145, 6.471]], "Si": [[6.207, 10.102, 2.014], [1.574, 9.121, 11.206], [1.476, 1.409, 5.981], [5.601, 7.212, 6.671], [3.577, 11.335, 1.132], [2.346, 3.931, 7.868], [12.344, 5.521, 5.006], [10.877, 11.848, 6.399], [7.208, 5.392, 6.581], [11.587, 5.172, 0.727], [6.017, 7.473, 8.936], [8.385, 2.542, 3.639], [9.0, 1.049, 7.542], [0.039, 7.968, 4.434], [11.671, 12.212, 2.082], [8.256, 2.381, 1.16], [4.56, 2.967, 11.177], [7.68, 0.364, 10.503], [10.22, 10.414, 2.487], [0.662, 3.464, 3.887], [6.362, 3.682, 8.043], [10.248, 6.868, 1.625], [0.959, 1.719, 10.427], [10.306, 8.277, 5.403], [8.985, 11.026, 7.822], [3.819, 6.056, 3.49], [6.98, 11.193, 8.932], [6.909, 0.694, 4.891], [4.666, 9.278, 11.734], [6.796, 8.151, 3.315], [2.382, 2.695, 1.827], [10.88, 2.478, 5.518], [8.719, 6.838, 12.104], [5.247, 11.745, 3.577], [0.659, 3.769, 9.473], [7.731, 10.85, 5.72], [11.056, 12.086, 12.189], [11.151, 4.856, 8.648], [1.664, 7.088, 10.049], [4.517, 6.938, 12.225], [6.683, 3.648, 12.11], [9.264, 5.486, 10.075], [8.293, 6.651, 8.3], [1.087, 11.974, 9.301], [4.075, 6.415, 9.972], [8.964, 7.009, 3.745], [11.15, 1.793, 11.231], [9.8, 10.451, 4.771], [0.835, 11.667, 6.877], [10.492, 3.11, 0.664], [6.454, 9.354, 10.218], [3.131, 3.848, 3.781], [1.596, 5.868, 6.656], [4.302, 4.22, 9.155], [1.254, 11.24, 2.973], [5.476, 1.024, 10.463], [9.319, 1.874, 9.71], [6.115, 5.948, 2.923], [3.105, 11.575, 10.493], [8.509, 9.074, 11.331], [0.089, 6.796, 8.262], [6.105, 9.067, 5.361], [1.498, 8.874, 1.157], [4.143, 10.483, 5.417], [8.322, 10.407, 1.016], [0.809, 5.277, 11.278], [1.614, 10.004, 5.077], [1.499, 4.815, 1.085], [10.448, 4.66, 6.347], [6.578, 5.897, 0.554], [8.694, 0.138, 0.212], [2.756, 6.801, 1.493], [10.093, 9.601, 9.475], [11.324, 2.184, 2.65], [11.75, 8.596, 2.213], [7.837, 3.645, 10.002], [3.484, 6.936, 5.674], [5.751, 1.715, 6.741], [10.332, 7.907, 7.779], [7.804, 4.921, 4.326], [2.77, 1.694, 12.079], [12.027, 10.563, 10.553], [5.028, 12.085, 7.919], [2.616, 0.726, 3.201], [3.755, 2.411, 5.614]]}}, "run_times": ["melt and quenches on learned NEPs in LAMMPS, and an anneal on PET-MAD-S 1.6, 6 runs (97 to 104 atoms): 3,651 to 6,243 s each on 4 vCPUs (AMD EPYC).", "r²SCAN+rVV10 relaxation in VASP, 6 runs (97 to 104 atoms): 438 to 868 s each on 16 vCPUs (AMD EPYC, Intel Xeon).", "r²SCAN response to a field in VASP, with no result, 2 runs: 102 to 119 s each on 16 vCPUs (AMD EPYC).", "r²SCAN+rVV10 elastic constants in VASP, 6 runs (97 to 104 atoms): 731 to 1,958 s each on 16 vCPUs (AMD EPYC, Intel Xeon).", "HSE06 levels in VASP, 4 runs (97 to 104 atoms): 106 to 220 s each on 16 vCPUs (AMD EPYC).", "r²SCAN optical spectrum in VASP, 4 runs (97 to 104 atoms): 486 to 1,185 s each on 16 vCPUs (AMD EPYC, Intel Xeon).", "r²SCAN response to a field in VASP, 2 runs (97 to 104 atoms): 1,059 to 2,690 s each on 16 vCPUs (AMD EPYC, Intel Xeon).", "r²SCAN+rVV10 force constants in VASP, 2 runs (97 to 104 atoms): 1,001 to 1,068 s each on 16 vCPUs (AMD EPYC)."]}